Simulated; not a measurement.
{"formula": "NaCdBr3", "space_group": "R-3", "property": "spin–orbit splittings at the band edges", "method": {"name": "r²SCAN with spin–orbit coupling", "program": "dft", "known_error": "In our tests on 11 semiconductors with no atom heavier than tellurium, r²SCAN's split-off energies were typically 5% under the measured ones (in Carrier and Wei, arXiv:cond-mat/0403409), while its gaps are usually too narrow, and its spin splittings have had only one test against measurement (Sakano et al., arXiv:1205.3005)."}, "notes": ["The bands, and so the gap, were made self-consistent with spin–orbit coupling, with no atom moved.", "The crystal has an inversion, which with time reversal keeps every level twofold, so no band's spins are split.", "Coordinates of k are in the reciprocal axes of the conventional cell.", "The remaining notes are on the crystal's structure and ground state.", "The gap of a halide in r²SCAN+rVV10 is typically 25 to 35% too narrow, by our tests."], "structure": {"cell": {"a": 7.079, "c": 19.647}, "sites": [["Na", "6c", 0, 0, 0.1497], ["Cd", "6c", 0, 0, 0.341], ["Br", "18f", 0.0117, 0.3632, 0.9194]], "relaxed_in": "r²SCAN+rVV10", "starting_structure": "a calculated one, made by putting other elements into a structure from the Materials Project or the Crystallography Open Database and relaxing it with the learned potential PET-OMat"}, "values": {"r²SCAN_gap_without_the_coupling_eV": 3.64, "r²SCAN_gap_with_the_coupling_eV": 3.51, "valence_top_at": "zone-boundary point k = (0, 0, 1.5)", "conduction_bottom_at": "Γ", "valence_spin_splitting_meV": 0, "valence_spin_splitting_coefficient_α_eV_Å": 0, "conduction_spin_splitting_meV": 0, "conduction_spin_splitting_coefficient_α_eV_Å": 0}, "ground_state": {"method": "r²SCAN+rVV10", "program": "dft", "energy_above_hull_meV_per_atom": 24, "magnetic_order": "none"}, "notes_on_the_results": {"notes": ["Without the coupling, neither edge is a threefold level that lies clear of the other bands, so no split-off energy is given."]}, "run_times": {"this_property": ["r²SCAN single point, 2 runs (10 atoms): 3 s (50 k-points) and 14 s (162 k-points) on 4 vCPUs.", "r²SCAN single point with band energies, 2 runs (10 atoms, 50 k-points): 10 s (bands at 21 k-points) and 14 s (bands at 41 k-points) on 4 vCPUs (Intel Xeon).", "r²SCAN+SOC single point with band energies (10 atoms, 50 k-points, with a search for the band edges over many further k-points): 10 s on 16 vCPUs (Intel Xeon).", "Together these used 5.4 vCPU-minutes."]}}